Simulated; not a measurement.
{"formula": "NiO", "space_group": "Fm-3m", "property": "sound speeds, the Debye temperature, and rough estimates of the thermal conductivity", "method": {"name": "Christoffel's equation for sound, starting from the crystal as relaxed in r²SCAN", "program": "VASP 6.6.1", "run_in": "r²SCAN", "by_quantity": ["Debye temperature, longitudinal speed of sound, transverse speed of sound: r²SCAN, from the elastic constants"], "in_general": "The elastic constants, from strained cells in the ground state's own method, give the speeds and the Debye temperature. Cahill's model gives the conductivity of a glass, and Slack's formula a rough one for the crystal, with no scattering calculated and the anharmonicity guessed from Poisson's ratio. In our test on 51 measured crystals, with r²SCAN's elastic constants, Slack's was typically off by a factor of 2.6, either way. The ground state's own program gives the stresses. Our own scripts fit the elastic constants to them, and apply the published formulas."}, "structure": {"cell": {"a": 4.165}, "sites": [["Ni", "4a", 0, 0, 0], ["O", "4b", 0.5, 0.5, 0.5]], "relaxed_in": "r²SCAN", "starting_structure": "a measured one from the Crystallography Open Database"}, "values": {"longitudinal_sound_speed_of_a_polycrystal_in_km/s": 7.19, "shear_sound_speed_of_a_polycrystal_in_km/s": 3.85, "Debye_mean_of_the_sound_speeds_in_km/s": 4.27, "highest_sound_speed_in_any_direction_in_km/s": 7.68, "lowest_sound_speed_in_any_direction_in_km/s": 3.46, "acoustic_impedance_of_a_polycrystal_in_MRayl": 49.4, "Debye_temperature_from_the_elastic_constants_in_K": 611, "least_lattice_thermal_conductivity_at_300_K_by_Cahill's_model_in_W/(m_K)": 1.46, "lattice_thermal_conductivity_at_300_K_by_Slack's_formula_in_W/(m_K)": 36.9}, "notes_on_the_results": {"notes": ["Sound, from the elastic constants by VASP's r²SCAN: in a polycrystal 7.19 km/s lengthwise and 3.85 in shear, from a bulk modulus of 219 GPa, a shear modulus of 102 GPa and a density of 6.87 g/cm³. Its acoustic impedance is 49.4 MRayl.", "The three waves' speeds in km/s are 7.68, 3.46 and 3.46 along a. Over all directions they range from 3.46 to 7.68.", "Debye temperature: 611 K, from a mean speed of 4.27 km/s, which is over the single crystal's directions and weights the slowest waves most.", "Cahill's model gives 1.46 W/(m K) at 300 K for the conductivity that its lattice would have as a glass, which is roughly the least that it could have.", "Slack's formula gives 37 W/(m K) at 300 K, for 2 atoms in the primitive cell and a Grüneisen parameter of 1.77, which is only guessed from Poisson's ratio, 0.30. No scattering of phonons was calculated."]}, "run_times": {"this_calculation": ["The learned potential PET-OMat, finite-difference Hessian to precondition DFT's relaxation, 5 runs (4 atoms): 1 to 2 s each on 4 vCPUs (AMD EPYC), summing to 8 s.", "VASP, r²SCAN relaxation in a fixed cell for the elastic constants, 5 runs (4 atoms, 500 k-points, spin-polarised, 1 step): 47 to 95 s each on 16 vCPUs, summing to 6.6 min.", "Together these used 1.8 vCPU-hours."]}}